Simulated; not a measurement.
{"formula": "FeRu2Al3", "space_group": "P4/mmm", "property": "electric field gradients and quadrupole couplings", "method": {"name": "r²SCAN", "program": "dft", "known_error": "In our tests on 74 crystals, none a known magnet or with a U, 83 quadrupole couplings lay typically 10% from the measured ones, but small ones can be far off, and in four salts with nearly degenerate d orbitals Fe's Mössbauer splittings were mostly 1.6 to 3 times too large."}, "notes": ["The gradients are for atoms at rest. Vzz is the tensor's principal value of largest size. A coupling is the size of eQVzz/h, for the isotope's tabulated quadrupole moment Q (Stone, IAEA, INDC(NDS)-0833, 2021). A site's number counts its element's sites in the structure's order.", "The gradients are those of the magnetic state, whose order, uneven filling of the orbitals or slight distortion can give a site a gradient or an asymmetry that the structure's symmetry forbids. Where it makes a site's atoms differ, the largest is given. An NQR line leaves out the hyperfine field of that order, which would split it.", "The remaining notes are on the crystal's structure and ground state.", "r²SCAN puts the magnetic metals Cr, Fe and Co too low in energy beside many of their compounds, so one that has been made can seem unstable, most of all where that element is among its competing phases.", "r²SCAN can give a metal moments that are too large, or that the real one lacks, and can choose the wrong order."], "caution": "Some of these results are doubtful; see the notes after them.", "structure": {"cell": {"a": 3.06, "c": 8.461}, "sites": [["Fe", "1a", 0, 0, 0], ["Ru", "2g", 0, 0, 0.3213], ["Al", "1d", 0.5, 0.5, 0.5], ["Al", "2h", 0.5, 0.5, 0.1682]], "relaxed_in": "r²SCAN", "starting_structure": "a calculated one from the Alexandria database"}, "values": {"sites": {"Fe": {"Vzz_1e21_V_per_m2": -1.17, "asymmetry": 0.59}, "Ru": {"Vzz_1e21_V_per_m2": -1.77, "asymmetry": 0.67, "isotope": "101Ru", "quadrupole_coupling_size_MHz": 19.7, "highest_NQR_line_MHz": 5.49}, "Al1": {"Vzz_1e21_V_per_m2": -0.27, "asymmetry": 0.0, "Vzz_axis": "along c (towards a neighbouring Al)", "isotope": "27Al", "quadrupole_coupling_size_MHz": 0.947, "highest_NQR_line_MHz": 0.284}, "Al2": {"Vzz_1e21_V_per_m2": 0.71, "asymmetry": 0.23, "Vzz_axis": "along c (towards a neighbouring Al)", "isotope": "27Al", "quadrupole_coupling_size_MHz": 2.51, "highest_NQR_line_MHz": 0.746}}}, "ground_state": {"method": "r²SCAN", "program": "dft", "energy_above_hull_meV_per_atom": 62, "magnetic_order": "antiferromagnetic"}, "notes_on_the_results": {"notes": ["By Löwdin's projections, Al1's p orbital along the axis of Vzz holds 0.71 electrons, and the two across it 0.71 each on average; Al2's p orbital along the axis of Vzz holds 0.75 electrons, and the two across it 0.78 each on average. These counts move charge from anions to cations, so they compare only between sites with like neighbours, and to about 0.03 electron. In our tests an imbalance of under 0.2 electron followed the gradient poorly.", "At Fe and Ru, a coarser mesh of k-points may change the gradient by up to a quarter, or by 0.04 × 10²¹ V/m² where it is small.", "The remaining notes are on the crystal's structure and ground state.", "In its magnetic order, a distortion strains the crystal by up to 0.5%, which is averaged out in the structure that is given."]}, "run_times": {"this_property": ["r²SCAN single point with electric field gradients, 2 runs (12 atoms, spin-polarised): 28 s (512 k-points) and 67 s (1,224 k-points) on 16 vCPUs (AMD EPYC).", "r²SCAN single point (12 atoms, 512 k-points, spin-polarised): 36 s on 16 vCPUs (AMD EPYC).", "Together these used 35 vCPU-minutes."]}}